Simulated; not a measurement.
{"material": "amorphous Ti₀.₆Si₀.₄O₂ on monolayer MoSe₂", "family": "amorphous insulators on monolayer channels", "design": {"channel": "MoSe2", "host": "Ti", "guest": "Si", "share": 0.4, "nitrogen": 0}, "what": "one periodic stack of amorphous Ti₀.₆Si₀.₄O₂ and monolayer MoSe₂, with two interfaces", "formula": "Mo12Ti26H8O90Se24Si17", "method": "A stack is periodic, with one perfect trigonal prismatic sheet of 12 formula units between the two faces of a film of the insulator. The film was melted and quenched alone by the learned potential PET-MAD, with every mass set to 25 u, and four hydrogens on each face, which extra anions balance (two H₂O in an oxide). Restraints kept it within 21 Å, the anions apart, and each hydrogen on an anion near its face. That potential, with D3's dispersion, laid the sheet on the film and set the stack's height. Then r²SCAN+rVV10 relaxed its atoms for up to about eight steps at Γ, and r²SCAN at one other k-point lined up the sheet and the film's middle by the potentials at their atoms. The insulator's edges are medians over 6 cells of the glass alone, which PET-MAD quenched and r²SCAN relaxed. They are from PBE0 with 1/ε∞ of exact exchange, in one snapshot of PET-MAD's zero-point and 300 K vibrations. The sheet is cut from the 2H crystal, as r²SCAN+rVV10 relaxes that. Its edges are the free sheet's in HSE06, each moved as spin–orbit coupling moves r²SCAN's. The code is our DFT code, but for the crystal, the spin–orbit shifts and the glass's ε∞, which are VASP's.", "check_against_measurements": {"summary": "This method failed its check, against 20 barriers for holes by photoemission on MoS₂ and WS₂ of one or more layers. A change of insulator was 1.31 eV off (root mean square), where 0.5 was allowed and predicting no change gives 1.28. The values were 1.0 eV off, and the worst, one each of TiO₂ and ZnO, 2.5 eV. Three changes of channel on silica were 0.95 eV off, against 0.57. Six conduction edges by internal photoemission were from 0.4 eV too low to 1.4 eV too high. These figures are from before hydrogen was tethered to the anions in the melt. The channel's gap, which the barrier for electrons subtracts, is unchecked, as are the density, the permittivity and the bonds.", "properties": {}}, "caveats": ["The barriers rest on the dipoles of the film's faces, which the potential and the assumed amount of hydrogen set, and the standard errors leave that out. The potential feels no long-range field, and nothing keeps a film unpolarised. So a stack's barriers are for the film's middle, between faces whose own can differ by 2 eV. An insulator that is grown on a sheet may meet it quite differently, and its screening of the sheet's gap isn't included.", "A stack has a gap if r²SCAN gives it over 0.3 eV at its one k-point. The others are averaged in, and the mean is unsound if they are the majority.", "By our own rule, a cell is partly crystallised if its cations' strongest Bragg peak is over half a perfect crystal's. Glassy ones have 0.15 to 0.4 of it, and some lie between.", "The hybrid's gaps of these glasses can miss those of real films by about 2 eV either way. Silica's is 9.9 eV against a measured 8.9 (Afanas'ev and Stesmans, 2000).", "The quick quench leaves defects in some films, such as molecules of water, or silicon with under four anions."], "this_stack": {"electron_barrier_ev": 0.819, "hole_barrier_ev": 3.501, "r2scan_gap_at_one_k_point_ev": 1.353}, "mean_of_all_stacks": {"electron_barrier_ev": 0.652, "hole_barrier_ev": 3.668, "percent_with_a_gap": 93.75}, "partly_crystallised": false, "strongest_bragg_peak_of_the_cations": 0.159, "closest_pair_across_without_hydrogen": {"atoms": "Se–O", "angstrom": 3.06}, "hydrogens_on_no_anion": 0, "oxygens_with_two_or_more_hydrogens": 1, "silicons_with_under_four_anions": 0, "quench_ps": 14.7, "structure_from_learned_potential": {"lattice_angstrom": [[11.46, 0.0, 0.0], [-5.73, 9.924, 0.0], [0.0, 0.0, 26.813]], "sites_fractional": [["Mo", 0.1771, 0.674, 0.0585], ["Se", 0.8423, 0.3393, 0.9975], ["Se", 0.8437, 0.3391, 0.1209], ["Mo", 0.3448, 0.0055, 0.0599], ["Se", 0.0093, 0.6735, 0.9975], ["Se", 0.0105, 0.6725, 0.1211], ["Mo", 0.1777, 0.1738, 0.0593], ["Se", 0.843, 0.839, 0.9982], ["Se", 0.843, 0.84, 0.1216], ["Mo", 0.3429, 0.5062, 0.0589], ["Se", 0.01, 0.1717, 0.9974], ["Se", 0.011, 0.1739, 0.1205], ["Mo", 0.5089, 0.839, 0.0593], ["Se", 0.1767, 0.5064, 0.9968], ["Se", 0.1746, 0.5066, 0.1192], ["Mo", 0.5097, 0.3393, 0.0594], ["Se", 0.1783, 0.006, 0.9991], ["Se", 0.1773, 0.0069, 0.1214], ["Mo", 0.6763, 0.6726, 0.0598], ["Se", 0.3438, 0.3396, 0.9973], ["Se", 0.3434, 0.3401, 0.1208], ["Mo", 0.8432, 0.0059, 0.0597], ["Se", 0.5104, 0.6729, 0.9975], ["Se", 0.5089, 0.6726, 0.1209], ["Mo", 0.6764, 0.1724, 0.0596], ["Se", 0.3441, 0.8403, 0.9971], ["Se", 0.3429, 0.8383, 0.1212], ["Mo", 0.8437, 0.5063, 0.0595], ["Se", 0.51, 0.1724, 0.9979], ["Se", 0.5103, 0.1732, 0.1214], ["Mo", 0.0096, 0.8389, 0.0599], ["Se", 0.677, 0.5064, 0.9981], ["Se", 0.6766, 0.5058, 0.1212], ["Mo", 0.0095, 0.3393, 0.0586], ["Se", 0.6769, 0.006, 0.9978], ["Se", 0.6758, 0.0054, 0.121], ["O", 0.7108, 0.8265, 0.2991], ["Ti", 0.3003, 0.7953, 0.4845], ["O", 0.2233, 0.2397, 0.5445], ["O", 0.4383, 0.1815, 0.7359], ["Ti", 0.1402, 0.6484, 0.574], ["Si", 0.1479, 0.5186, 0.7241], ["Ti", 0.5554, 0.8386, 0.3041], ["O", 0.6175, 0.4385, 0.692], ["O", 0.4502, 0.7434, 0.2515], ["Si", 0.5318, 0.405, 0.3042], ["O", 0.3466, 0.973, 0.4707], ["Ti", 0.64, 0.5457, 0.555], ["Ti", 0.3533, 0.3754, 0.4066], ["O", 0.7481, 0.1308, 0.777], ["O", 0.499, 0.7969, 0.7985], ["O", 0.2787, 0.9756, 0.2935], ["O", 0.9511, 0.8107, 0.802], ["Si", 0.612, 0.1601, 0.4043], ["O", 0.2298, 0.0414, 0.8146], ["Si", 0.4098, 0.6246, 0.5813], ["Ti", 0.8162, 0.2893, 0.7441], ["O", 0.8383, 0.6455, 0.7253], ["O", 0.0302, 0.1789, 0.6768], ["O", 0.5453, 0.9586, 0.7122], ["O", 0.1756, 0.7174, 0.3341], ["O", 0.6885, 0.524, 0.3052], ["Ti", 0.2149, 0.5897, 0.3644], ["O", 0.34, 0.4975, 0.5416], ["O", 0.2058, 0.4385, 0.6931], ["O", 0.7945, 0.5853, 0.5861], ["O", 0.8465, 0.2221, 0.5437], ["O", 0.4758, 0.7558, 0.3608], ["O", 0.1286, 0.0183, 0.4814], ["O", 0.9599, 0.0634, 0.5508], ["O", 0.1743, 0.9362, 0.3892], ["O", 0.0465, 0.4613, 0.3799], ["Si", 0.8344, 0.5667, 0.3294], ["O", 0.7404, 0.3901, 0.7615], ["Ti", 0.4414, 0.6918, 0.4297], ["O", 0.2924, 0.8416, 0.5603], ["O", 0.1206, 0.3458, 0.6018], ["Ti", 0.5571, 0.26, 0.6863], ["O", 0.7117, 0.2236, 0.6839], ["O", 0.0787, 0.006, 0.6241], ["O", 0.4487, 0.4567, 0.2703], ["O", 0.2776, 0.4791, 0.2132], ["Si", 0.1908, 0.3628, 0.5477], ["Ti", 0.9435, 0.9972, 0.6568], ["O", 0.9959, 0.4056, 0.7429], ["O", 0.2584, 0.5135, 0.3105], ["O", 0.7089, 0.5382, 0.4854], ["Ti", 0.268, 0.0559, 0.4408], ["O", 0.0249, 0.955, 0.8942], ["O", 0.191, 0.2711, 0.2727], ["Ti", 0.0786, 0.1815, 0.3245], ["Ti", 0.0936, 0.0168, 0.5469], ["O", 0.2795, 0.8863, 0.6583], ["O", 0.5518, 0.0012, 0.297], ["Si", 0.37, 0.6475, 0.8098], ["Ti", 0.3603, 0.2493, 0.5892], ["O", 0.1875, 0.2576, 0.3763], ["O", 0.0863, 0.3681, 0.5086], ["Si", 0.162, 0.3113, 0.6553], ["Ti", 0.4542, 0.0853, 0.3081], ["O", 0.9332, 0.7308, 0.3229], ["O", 0.5733, 0.5444, 0.8823], ["Ti", 0.6486, 0.0411, 0.6569], ["O", 0.7038, 0.9592, 0.5415], ["Si", 0.9142, 0.7405, 0.5961], ["O", 0.3008, 0.6568, 0.8625], ["O", 0.5388, 0.5989, 0.5977], ["O", 0.0883, 0.8231, 0.7224], ["Si", 0.5145, 0.4791, 0.8274], ["O", 0.696, 0.7256, 0.5266], ["Ti", 0.1342, 0.8482, 0.3318], ["Ti", 0.8437, 0.8639, 0.3438], ["O", 0.8525, 0.0812, 0.465], ["O", 0.1512, 0.7915, 0.8703], ["O", 0.9979, 0.8265, 0.5482], ["O", 0.4674, 0.1075, 0.3764], ["Ti", 0.0905, 0.8951, 0.8455], ["O", 0.5146, 0.2608, 0.2863], ["O", 0.4554, 0.1863, 0.6341], ["O", 0.4256, 0.7463, 0.4941], ["Si", 0.1353, 0.7674, 0.6767], ["O", 0.5204, 0.5714, 0.4381], ["O", 0.3503, 0.246, 0.4448], ["Ti", 0.6917, 0.6898, 0.4544], ["Si", 0.7078, 0.5083, 0.7417], ["O", 0.1352, 0.6303, 0.691], ["O", 0.6224, 0.0324, 0.4237], ["O", 0.2885, 0.7248, 0.4201], ["O", 0.6318, 0.5398, 0.7852], ["O", 0.2493, 0.6, 0.7696], ["O", 0.8031, 0.7567, 0.4016], ["Si", 0.7343, 0.9854, 0.4266], ["Si", 0.8456, 0.0868, 0.5253], ["O", 0.2972, 0.3028, 0.6431], ["O", 0.6441, 0.8276, 0.4436], ["O", 0.7593, 0.9776, 0.6397], ["O", 0.268, 0.6149, 0.6002], ["O", 0.5083, 0.7856, 0.5919], ["O", 0.4104, 0.5309, 0.8136], ["O", 0.8095, 0.9901, 0.3753], ["O", 0.8157, 0.5186, 0.3883], ["Ti", 0.3636, 0.9801, 0.6022], ["Ti", 0.4028, 0.1508, 0.8012], ["Ti", 0.5714, 0.975, 0.7783], ["Ti", 0.7641, 0.4386, 0.4493], ["O", 0.1405, 0.6506, 0.5081], ["Si", 0.9535, 0.3769, 0.5273], ["Si", 0.2958, 0.4331, 0.269], ["O", 0.9142, 0.9086, 0.7169], ["O", 0.5453, 0.0304, 0.6078], ["O", 0.626, 0.2666, 0.4468], ["O", 0.5149, 0.3678, 0.559], ["Ti", 0.9058, 0.3529, 0.3405], ["O", 0.8909, 0.4768, 0.302], ["O", 0.8913, 0.4208, 0.4815], ["O", 0.7402, 0.244, 0.3674], ["O", 0.0331, 0.7207, 0.627], ["Ti", 0.6817, 0.826, 0.5827], ["O", 0.9564, 0.2401, 0.3145], ["O", 0.4517, 0.3167, 0.8286], ["O", 0.8312, 0.8093, 0.6202], ["O", 0.9876, 0.4797, 0.5737], ["O", 0.471, 0.3903, 0.3598], ["O", 0.301, 0.5168, 0.4105], ["O", 0.4841, 0.0464, 0.8104], ["O", 0.8568, 0.1423, 0.2158], ["O", 0.286, 0.0687, 0.5676], ["O", 0.0129, 0.9963, 0.3217], ["Si", 0.944, 0.7996, 0.7422], ["H", 0.8045, 0.1213, 0.246], ["H", 0.3543, 0.7071, 0.2548], ["H", 0.3563, 0.5607, 0.2023], ["H", 0.9472, 0.2026, 0.2272], ["H", 0.637, 0.5272, 0.8977], ["H", 0.3546, 0.6736, 0.892], ["H", 0.0673, 0.9787, 0.9266], ["H", 0.201, 0.7436, 0.8663]]}, "structure_after_r2scan": {"lattice_angstrom": [[11.46, 0.0, 0.0], [-5.73, 9.924, 0.0], [0.0, 0.0, 26.813]], "sites_fractional": [["Mo", 0.1565, 0.6682, 0.0586], ["Se", 0.8232, 0.3343, 0.9969], ["Se", 0.8238, 0.3343, 0.1212], ["Mo", 0.3249, 0.0012, 0.0595], ["Se", 0.9894, 0.668, 0.9969], ["Se", 0.9902, 0.6674, 0.1212], ["Mo", 0.1575, 0.1691, 0.0593], ["Se", 0.8237, 0.8347, 0.997], ["Se", 0.8228, 0.8344, 0.1214], ["Mo", 0.3232, 0.5009, 0.0588], ["Se", 0.9903, 0.1675, 0.9971], ["Se", 0.9905, 0.1685, 0.121], ["Mo", 0.4902, 0.8346, 0.0587], ["Se", 0.1568, 0.5015, 0.9967], ["Se", 0.1557, 0.5012, 0.1203], ["Mo", 0.4895, 0.334, 0.0591], ["Se", 0.1578, 0.0013, 0.9987], ["Se", 0.1571, 0.0014, 0.1213], ["Mo", 0.6573, 0.6684, 0.0588], ["Se", 0.3235, 0.3344, 0.9969], ["Se", 0.3238, 0.3353, 0.1213], ["Mo", 0.8236, 0.001, 0.0592], ["Se", 0.49, 0.6677, 0.9967], ["Se", 0.4906, 0.6683, 0.1204], ["Mo", 0.6571, 0.1679, 0.0591], ["Se", 0.3239, 0.8349, 0.9968], ["Se", 0.3237, 0.8336, 0.121], ["Mo", 0.8239, 0.5009, 0.0591], ["Se", 0.4903, 0.1677, 0.9972], ["Se", 0.4908, 0.1682, 0.1214], ["Mo", 0.9891, 0.8337, 0.0595], ["Se", 0.657, 0.5006, 0.9975], ["Se", 0.6568, 0.5014, 0.121], ["Mo", 0.9897, 0.3344, 0.0587], ["Se", 0.6574, 0.0015, 0.997], ["Se", 0.6562, 0.0004, 0.121], ["O", 0.7158, 0.8072, 0.2988], ["Ti", 0.3098, 0.798, 0.4897], ["O", 0.2162, 0.2311, 0.5451], ["O", 0.444, 0.1846, 0.7321], ["Ti", 0.1331, 0.6496, 0.5717], ["Si", 0.1519, 0.52, 0.723], ["Ti", 0.5784, 0.8441, 0.3136], ["O", 0.6198, 0.4408, 0.6876], ["O", 0.4631, 0.7556, 0.2623], ["Si", 0.5476, 0.4066, 0.306], ["O", 0.3502, 0.9683, 0.471], ["Ti", 0.6537, 0.549, 0.5499], ["Ti", 0.3677, 0.3711, 0.4063], ["O", 0.7497, 0.1311, 0.7737], ["O", 0.4988, 0.8002, 0.7967], ["O", 0.2929, 0.9694, 0.2947], ["O", 0.952, 0.8064, 0.8023], ["Si", 0.6147, 0.1616, 0.4078], ["O", 0.2271, 0.0411, 0.8062], ["Si", 0.415, 0.6465, 0.567], ["Ti", 0.8173, 0.2862, 0.7397], ["O", 0.84, 0.6445, 0.7241], ["O", 0.035, 0.1788, 0.6776], ["O", 0.5402, 0.9571, 0.7106], ["O", 0.1992, 0.7171, 0.3389], ["O", 0.7047, 0.5258, 0.303], ["Ti", 0.2344, 0.5866, 0.3676], ["O", 0.3386, 0.4855, 0.5447], ["O", 0.2104, 0.4391, 0.6929], ["O", 0.7995, 0.5848, 0.5868], ["O", 0.847, 0.2157, 0.5401], ["O", 0.4842, 0.742, 0.3665], ["O", 0.1281, 0.011, 0.4808], ["O", 0.955, 0.0532, 0.5488], ["O", 0.18, 0.9354, 0.3884], ["O", 0.0636, 0.4659, 0.3845], ["Si", 0.85, 0.5712, 0.328], ["O", 0.7363, 0.384, 0.7558], ["Ti", 0.4529, 0.6815, 0.4356], ["O", 0.296, 0.8446, 0.5609], ["O", 0.116, 0.3432, 0.6023], ["Ti", 0.5641, 0.2626, 0.6834], ["O", 0.711, 0.2163, 0.6801], ["O", 0.0818, 0.0053, 0.6233], ["O", 0.4578, 0.4535, 0.2742], ["O", 0.3049, 0.5065, 0.2156], ["Si", 0.1897, 0.3587, 0.549], ["Ti", 0.9484, 0.9982, 0.6574], ["O", 0.9966, 0.4082, 0.7392], ["O", 0.2685, 0.5076, 0.3139], ["O", 0.7289, 0.5426, 0.4837], ["Ti", 0.269, 0.0501, 0.4414], ["O", 0.0378, 0.985, 0.8883], ["O", 0.1972, 0.2789, 0.2662], ["Ti", 0.0935, 0.1953, 0.3202], ["Ti", 0.0955, 0.0156, 0.5469], ["O", 0.2821, 0.8934, 0.6583], ["O", 0.5707, 0.006, 0.3049], ["Si", 0.3712, 0.6502, 0.8093], ["Ti", 0.3647, 0.2548, 0.5874], ["O", 0.213, 0.2626, 0.3705], ["O", 0.09, 0.3652, 0.5076], ["Si", 0.1643, 0.3123, 0.6551], ["Ti", 0.4674, 0.0853, 0.3096], ["O", 0.9502, 0.7353, 0.3227], ["O", 0.5779, 0.5443, 0.879], ["Ti", 0.6416, 0.0295, 0.6543], ["O", 0.6983, 0.9519, 0.5404], ["Si", 0.9172, 0.7407, 0.5969], ["O", 0.3034, 0.6609, 0.8619], ["O", 0.5528, 0.6192, 0.5818], ["O", 0.0914, 0.8172, 0.7236], ["Si", 0.5153, 0.4792, 0.8252], ["O", 0.7333, 0.7398, 0.5245], ["Ti", 0.1511, 0.8416, 0.3329], ["Ti", 0.8512, 0.8676, 0.3429], ["O", 0.8514, 0.0716, 0.462], ["O", 0.1634, 0.8149, 0.8726], ["O", 0.0073, 0.8246, 0.5498], ["O", 0.4738, 0.111, 0.3777], ["Ti", 0.0938, 0.9063, 0.844], ["O", 0.5278, 0.2612, 0.2885], ["O", 0.4585, 0.1898, 0.6313], ["O", 0.4282, 0.7237, 0.5095], ["Si", 0.141, 0.7687, 0.6767], ["O", 0.538, 0.5716, 0.4451], ["O", 0.3534, 0.2395, 0.4458], ["Ti", 0.7144, 0.6989, 0.4564], ["Si", 0.7071, 0.5067, 0.7384], ["O", 0.1464, 0.6332, 0.688], ["O", 0.6172, 0.0295, 0.4277], ["O", 0.3126, 0.7242, 0.4279], ["O", 0.6291, 0.5359, 0.7815], ["O", 0.2492, 0.6011, 0.7693], ["O", 0.8241, 0.7751, 0.4034], ["Si", 0.7256, 0.9782, 0.4258], ["Si", 0.8412, 0.0767, 0.5229], ["O", 0.2989, 0.3029, 0.6417], ["O", 0.645, 0.824, 0.4472], ["O", 0.7653, 0.9793, 0.639], ["O", 0.2669, 0.622, 0.5905], ["O", 0.5157, 0.7874, 0.6037], ["O", 0.4139, 0.5352, 0.8122], ["O", 0.7738, 0.9711, 0.3699], ["O", 0.8284, 0.5227, 0.3869], ["Ti", 0.3661, 0.9865, 0.6019], ["Ti", 0.4016, 0.1517, 0.7972], ["Ti", 0.5712, 0.9773, 0.7767], ["Ti", 0.7705, 0.4341, 0.4464], ["O", 0.1396, 0.6644, 0.5049], ["Si", 0.955, 0.3705, 0.5242], ["Si", 0.3099, 0.4399, 0.2683], ["O", 0.9222, 0.9088, 0.7169], ["O", 0.5469, 0.0355, 0.6044], ["O", 0.6241, 0.2661, 0.4506], ["O", 0.5205, 0.375, 0.5573], ["Ti", 0.9186, 0.3614, 0.3462], ["O", 0.9107, 0.4817, 0.3033], ["O", 0.8977, 0.4141, 0.4768], ["O", 0.7515, 0.251, 0.375], ["O", 0.0352, 0.7193, 0.6281], ["Ti", 0.6836, 0.8244, 0.5848], ["O", 0.9681, 0.2504, 0.3182], ["O", 0.4497, 0.3158, 0.8257], ["O", 0.8343, 0.8083, 0.6214], ["O", 0.9861, 0.4779, 0.5689], ["O", 0.5007, 0.3969, 0.364], ["O", 0.3157, 0.5096, 0.4147], ["O", 0.4868, 0.0523, 0.8082], ["O", 0.8216, 0.1266, 0.2224], ["O", 0.2912, 0.0727, 0.5652], ["O", 0.0102, 0.0107, 0.3211], ["Si", 0.9475, 0.7968, 0.7426], ["H", 0.7641, 0.1136, 0.2507], ["H", 0.3753, 0.748, 0.2645], ["H", 0.3753, 0.5999, 0.2135], ["H", 0.9099, 0.1912, 0.2348], ["H", 0.6187, 0.507, 0.9002], ["H", 0.3496, 0.6629, 0.8922], ["H", 0.0687, 0.0033, 0.9226], ["H", 0.2062, 0.7602, 0.8695]]}, "definitions": "The barrier for holes is the channel's valence edge less the insulator's, and that for electrons is the insulator's conduction edge less the channel's. By our own rule, the glass's valence edge passes over one filled level for every 20 anions, which in oxides usually puts it 0.2 to 0.7 eV under the highest, and with nitrogen can put it further. Its conduction edge passes over up to as many empty levels that are spread over fewer than ten atoms.", "run_times": ["r²SCAN and HSE06 on the channel in our DFT code, 2 runs (3 to 12 atoms): 10 to 58 s each on 16 vCPUs (AMD EPYC).", "melt, quench and vibrations of the glass with PET-MAD, 6 runs (105 atoms): 3,016 to 3,149 s each on 4 vCPUs (AMD EPYC).", "r²SCAN relaxation of the glass in our DFT code, 6 runs (105 atoms): 225 to 812 s each on 16 vCPUs (AMD EPYC, Intel Xeon).", "levels of the glass in our DFT code, once with HSE06 and twice with dielectric-dependent PBE0, 6 runs (105 atoms): 251 to 456 s each on 16 vCPUs (AMD EPYC, Intel Xeon).", "melt and quench of the film with PET-MAD, 16 runs (141 atoms): 1,020 to 3,281 s each on 4 vCPUs (AMD EPYC, Intel Xeon).", "relaxation of the sheet on the film with PET-MAD and D3, 16 runs (177 atoms): 425 to 999 s each on 4 vCPUs (AMD EPYC).", "r²SCAN+rVV10 relaxation of the stack in our DFT code, 16 runs (177 atoms): 89 to 363 s each on 16 vCPUs (AMD EPYC, Intel Xeon)."]}